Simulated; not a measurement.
{"formula": "MnIn(BO3)2", "space_group": "P-1", "property": "magnetic ground state among collinear orders", "method": {"name": "r²SCAN+U (U = 1.7 eV on Mn)", "program": "dft", "known_error": "On oxides and halides with a U in our tests, it told rightly whether a magnet has a net moment or is an antiferromagnet in 158 of 184, missed measured ordered moments by 0.3 μB on average, and gave an order to 10 of 11 that really have none. Its competing phases and elements may have used one too. Put on one zero, their energies agreed within 0.13 meV per atom in nine of ten, but about one magnetic run in fifty ended in another state."}, "notes": ["The moments are spins alone, and a site's is that within a sphere whose radius is about 0.4 of its atom's shortest bond.", "A label such as O3 counts that element's sites, in the structure's order.", "In our tests on oxides, the gap in r²SCAN with a U missed measured ones by 0.5 eV on average, and was about as often too wide as too narrow."], "caution": "Some of these results are doubtful; see the notes after them.", "values": {"magnetic_order": "antiferromagnetic", "kind_of_order_is_decided_in_this_method": true, "net_moment_μB_per_formula_unit": 0.0, "site_moments_μB": {"Mn": [3.42, -3.42], "O3": [0.04, -0.04]}, "list_of_orders": [{"order": "the ground state's order (spins opposed in none of the Mn–Mn pairs at 4.66 Å, all at 4.73 Å and none at 5.63 Å)", "energy_meV_per_magnetic_atom": -3.0}, {"order": "spins opposed in none of the Mn–Mn pairs at 4.66 Å, all at 4.73 Å and all at 5.63 Å", "energy_meV_per_magnetic_atom": -2.7}, {"order": "parallel spins", "energy_meV_per_magnetic_atom": 0}, {"order": "spins opposed in none of the Mn–Mn pairs at 4.66 Å, none at 4.73 Å and all at 5.63 Å", "energy_meV_per_magnetic_atom": 0.1}, {"order": "spins opposed in all of the Mn–Mn pairs at 4.66 Å, none at 4.73 Å and none at 5.63 Å", "energy_meV_per_magnetic_atom": 0.8}]}, "structure": {"cell": {"a": 4.661, "b": 4.73, "c": 5.626, "alpha": 89.87, "beta": 66.55, "gamma": 62.04}, "sites": [["Mn", "1a", 0, 0, 0], ["In", "1g", 0, 0.5, 0.5], ["B", "2i", 0.4956, 0.7575, 0.2366], ["O", "2i", 0.2042, 0.0363, 0.2335], ["O", "2i", 0.2166, 0.2231, 0.7641], ["O", "2i", 0.4985, 0.4699, 0.2517]], "relaxed_in": "r²SCAN+U (U = 1.7 eV on Mn)", "starting_structure": "a calculated one from the Alexandria database"}, "ground_state": {"method": "r²SCAN+U", "program": "dft", "energy_above_hull_meV_per_atom": 10}, "notes_on_the_results": {"notes": ["By their coarse meshes of k-points, the list's energies can be several meV off.", "Spins are parallel out to 4.66 Å, and opposed in all of the Mn–Mn pairs at 4.73 Å and in all at 4.84 Å. The spins form alternating (010) layers, 4.1 Å apart.", "This is the lowest state found from eight collinear starts. The list's distances and energies, per Mn, are from rougher runs with fewer k-points, on the structure relaxed from parallel spins. With the full k-points, and relaxed only where that promised a gain, this state lies 3.0 meV per Mn below parallel spins. Relaxing this order promised next to no gain, so its structure is the one to which the parallel start relaxed. The list leaves out further states, from +1.0 up.", "The electrons with a U may settle in several states, and this is the lowest that a search found in this cell."]}}